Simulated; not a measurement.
{"formula": "BaZrGeO5", "space_group": "C2/c", "property": "lattice thermal conductivity", "of": {"temperature_K": 600}, "method": {"name": "the phonons' Boltzmann equation by relaxation times, with three-phonon and isotope scattering, and wave-like tunnelling between branches, on forces from r²SCAN", "program": "The DFT code and phono3py 4.13, with our own scripts for the force constants", "known_error": "In our tests near 300 K, some in PBEsol, crystals that were too anharmonic for this method or had imaginary modes came out at 0.3 to 4 times the measured value."}, "notes": ["The crystal is taken as perfectly ordered, and any mixing of its elements on one kind of site, as in a solid solution, would usually lower the conductivity, and greatly if their masses differ widely.", "Wavevectors q are in the reciprocal axes of the conventional cell.", "The remaining notes are on the crystal's structure and ground state.", "The gap in r²SCAN is typically 20 to 30% too narrow, by our tests."], "caution": "Some of these results are doubtful; see the notes after them.", "values": {"conductivity_W_per_m_K": null}, "structure": {"cell": {"a": 7.156, "b": 9.597, "c": 7.636, "beta": 113.46}, "sites": [["Ba", "4e", 0, 0.332, 0.25], ["Zr", "4a", 0, 0, 0], ["Ge", "4e", 0, 0.687, 0.25], ["O", "4e", 0, 0.0661, 0.25], ["O", "8f", 0.0914, 0.207, 0.6117], ["O", "8f", 0.1903, 0.425, 0.9054]], "relaxed_in": "r²SCAN", "starting_structure": "a calculated one from the Alexandria database"}, "ground_state": {"method": "r²SCAN", "program": "dft", "energy_above_hull_meV_per_atom": 13, "magnetic_order": "none"}, "notes_on_the_results": {"notes": ["The conductivity isn't settled, since the fitted force constants give imaginary phonons, among them one of 20i cm⁻¹ at q = (2/7, 0, −3/7) (in the Brillouin zone of C2/c), with 57% of its kinetic energy on Ba and 25% on O, so the crystal may be unstable at 0 K in this method, though the error from the fit or the k-points can be as large in a soft mode.", "With the imaginary modes simply left out, phono3py gives 1.5 W/(m K) at 600 K, as a mean over directions, with principal values from 1.3 to 1.9. That is by relaxation times and tunnelling, and without four-phonon scattering. It may be far off, and counts as no value. In our test in DFT, five real crystals with modes of up to 110i cm⁻¹ came out at 0.3 to 1.9 times their measured conductivities.", "Its harmonic spectrum, by frozen waves, leaves it unsettled whether any mode is imaginary. The lowest came out at 10i cm⁻¹ at q = (0, 1/3, 0)."]}, "run_times": {"this_property": ["Drawing of randomly displaced supercells: 2 s on 4 vCPUs (Intel Xeon).", "r²SCAN single point, 38 runs: from 13 s (48 atoms, 4 k-points) to 27 s (64 atoms, 4 k-points) on 4 vCPUs (AMD EPYC), summing to 13 min.", "r²SCAN single point, 52 runs: from 5 s (48 atoms, 2×2×2 k-mesh) to 17 s (80 atoms, 2×2×2 k-mesh) on 16 vCPUs, summing to 9.0 min.", "r²SCAN DFPT permittivity and Born charges with their ground state (16 atoms, 45 k-points, further k-points of its own for the field's response): 16 s on 16 vCPUs (AMD EPYC).", "phono3py, harmonic phonons, after a fit of force constants to given forces (16 atoms, 490 q-points): 1.9 min on 16 vCPUs (AMD EPYC).", "phono3py, phonon Boltzmann transport by relaxation times with three-phonon scattering, after a fit of force constants to given forces (16 atoms, 490 q-points): 5.7 min on 16 vCPUs (AMD EPYC).", "Together these used 5.4 vCPU-hours."]}}